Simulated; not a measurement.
{"formula": "BaPdNpO6", "space_group": "P-31c", "property": "refractive index and optical absorption", "method": {"name": "r²SCAN by independent particles, moved to HSE06's gap, without excitons, local fields, phonons or spin–orbit coupling", "program": "dft", "known_error": "We have no test on magnets, and in our tests on 54 other crystals with direct gaps over 1.2 eV, it missed the refractive index measured below the gap by 3% on average."}, "notes": ["In a magnet one shift for all transitions is crude, and those within an ion's own shell, which colour many such crystals, are missing. With Np, spin–orbit coupling could lower the edge by anything from almost nothing to about 1.2 eV, and no value from this spectrum is corrected for that. If p, d or f levels of Np form a band edge, spin–orbit coupling mixes them, which can brighten a weak or forbidden transition, though not one that parity forbids, and can shrink the spread between polarisations. r²SCAN misplaces the f levels of Np, so the transitions from or to them are unreliable.", "Spin–orbit coupling, which is left out, splits a partly filled f shell, and may change the gap and this spectrum markedly.", "The onsets share the error of HSE06's gap. We have no test on such magnets, and in our tests on four magnetic dioxides of actinides HSE06 missed the measured gap by 0.3 eV on average.", "The remaining notes are on the crystal's structure and ground state.", "A partly filled 5f shell has several states in r²SCAN, and a calculation can end in one that is up to 0.1 eV per atom above the lowest, with another gap and another ranking of the magnetic orders.", "The ground state's moments on neptunium are the spins alone, without the orbital moments that spin–orbit coupling brings. The real moments on neptunium, and their order, may be quite different, or they may vanish.", "r²SCAN puts the filled 5f levels of neptunium too high and the empty ones too low, so the real gap may be much wider than r²SCAN's, as it was by 1.5 to 2 eV in our tests of three dioxides.", "With spin–orbit coupling a gap in r²SCAN is usually too narrow, so it needn't be nearer the real one than the gap without.", "r²SCAN can choose the wrong magnetic order, or give one to a crystal that really has none."], "caution": "The crystal's structure or ground state is in some doubt; see the notes after the results.", "structure": {"cell": {"a": 5.344, "c": 11.826}, "sites": [["Ba", "2b", 0, 0, 0], ["Pd", "2c", "1/3", "2/3", 0.25], ["Np", "2d", "2/3", "1/3", 0.25], ["O", "12i", 0.0079, 0.3708, 0.1543]], "relaxed_in": "r²SCAN", "starting_structure": "a calculated one from the Alexandria database"}, "values": {"refractive_index_at_long_wavelengths": 2.2, "electronic_permittivity": 4.85, "refractive_index_at_589_nm": 2.31, "refractive_index_at_589_nm_by_polarisation": {"across c": 2.39, "along c": 2.14}, "birefringence_at_long_wavelengths": 0.207, "birefringence_at_589_nm": 0.254, "abbe_number": 13, "onset_of_direct_absorption_at_1_per_μm_eV": 2.92, "onset_above_band_gap_eV": 0.05, "onset_of_direct_absorption_at_10_per_μm_eV": 3.95, "direct_absorption_at_589_nm_per_μm": 0, "efficiency_of_an_ideal_solar_cell_0.5_μm_thick_by_direct_absorption_percent": 5.4}, "ground_state": {"method": "r²SCAN", "program": "dft", "energy_above_hull_meV_per_atom": 64, "magnetic_order": "ferromagnetic", "kind_of_order_is_decided_in_this_method": false}, "notes_on_the_results": {"notes": ["Every transition is moved up by 1.37 eV, which makes the least direct gap 2.87 eV, as in HSE06. That is also its band gap.", "The transition across r²SCAN's least direct gap, at Γ, is weak: its Kane energy 2|p|²/m is 0.01 eV, as a mean over polarisations (0.02 across c and 0.00 along c). That is summed over the 2 transitions within about 0.03 eV of the lowest. The first transition at that point whose mean Kane energy is 1 eV or more lies 1.62 eV higher.", "Some polarisation reaches 1 per μm at 2.91 eV, and at 3.00 eV all of them do, a spread of 0.09 eV. By axis, it is first reached at 2.91 eV across c and 3.00 eV along c.", "Up to 10 eV, the mean ε₂, smoothed by 0.1 eV, has 5 peaks, of which the lowest in energy and the most prominent are 7.1 at 5.5 eV, 6.3 at 6.1 eV, 3.0 at 8.3 eV and 2.8 at 9.0 eV.", "Sunlight (AM1.5G) offers 2.6 mA/cm² above the band gap of 2.87 eV, of which a film 500 nm thick on a mirror, with no reflection at its front, absorbs 2.3. With only the radiative loss of a perfect absorber with that gap, a film's efficiency would be 5.4%.", "The remaining notes are on the crystal's structure and ground state.", "The magnetic order is undecided, since the lowest states are too close to rank with confidence."]}, "run_times": {"this_property": ["HSE06 single point, 2 runs (18 atoms, 32 k-points, spin-polarised): 2.3 to 3.2 min each on 16 vCPUs (Intel Xeon).", "PBEsol+U single point, 2 runs (18 atoms, 12 k-points, spin-polarised): 16 to 18 s each on 4 vCPUs (Intel Xeon).", "PBEsol+U search for the lowest filling of the orbitals (18 atoms, 12 k-points, spin-polarised, light settings): 3.0 min on 4 vCPUs (Intel Xeon).", "r²SCAN single point with independent-particle optics, 2 runs (18 atoms, 196 k-points, spin-polarised): 47 s (1 k-point for the optics, 69 empty bands) and 10 min (104 empty bands, k·p interpolation between the k-points) on 16 vCPUs (Intel Xeon).", "Together these used 4.6 vCPU-hours."]}}